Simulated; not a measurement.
{"material": "amorphous Ge₄₇In₁₃Te₄₀", "family": "selector and phase-change alloys", "design": {"base": "Ge", "second": "In", "second_percent": 13, "third": "Te", "third_percent": 40, "fourth": null, "fourth_percent": 0}, "nominal_atomic_percent": {"Ge": 47.0, "In": 13.0, "Te": 40.0}, "method": "One cell of this glass, which learned potentials quenched from the melt and DFT then relaxed. One cell's values scatter about the glass's. The melts were cooled under a load, which was chosen to bring six trial glasses near their measured densities. So fast a quench leaves more disorder than a real glass has, and the composition may really crystallise or unmix. The cells were relaxed in r²SCAN+rVV10 at one k-point, without spin, first by VASP and then more tightly by our DFT code, which moved this cell's atoms by up to 0.06 Å. The density, the neighbours, the spectrum and HSE06's levels are our DFT code's, of the cells as it left them. The moduli, the formation energy and any dielectric constant are VASP's, of the cells as VASP had left them. A cell counts as relaxed if no force is over 0.15 eV/Å. A learned potential proposes how the ions follow a strain or a field, and directions in which it slides are pinned. That can leave one cell's modulus a fifth too high. The moduli are Voigt's averages, an upper bound. Neighbours are counted within 0.4 Å of the sum of their covalent radii but not across four-membered rings, and their means are over the atoms. The mean bond length averages each kind of bond's median. The formation energy is from the elements' crystals and molecules, whose runs had their own cutoff and k-meshes, with no correction. The electrons' responses are plain r²SCAN's. The spectrum is our DFT code's, of independent electrons on a 2×2×2 mesh, with the empty bands raised by HSE06's shift. Tauc's line is fitted where α is 100,000 to 400,000 per cm. The index is at 1550 nm, from that spectrum alone. The index leaves out the defects' absorption, below the Tauc gap or under 0.25 eV in r²SCAN. A nearly gapless cell's index can be a fifth from the others'. In plain r²SCAN this cell's gap is 0.30 eV at Γ, but 0.04 eV on the spectrum's mesh, so a gap at Γ overstates its band gap.", "check_against_measurements": {"summary": "Against measurements on chalcogenide films and glasses, this method's mean error, and its root-mean-square error in a change, were: density 3% low and 4% (32 cases, and 1 with no value); Young's modulus 14% low and 20% (32 cases); index 7% high and 11% (18 cases); dielectric constant κ 4% high and 24% (8 cases, and 2 with no value); Tauc gap 22% low and 29% (27 cases). Over amorphous materials of all sorts, they were 1% high and 2% for 50 bond lengths, and 1% high and 13% for 53 coordination numbers. Between like materials the Tauc gap did no better than predicting no change. There were too few cases to judge dielectric constant κ. No formation energy or thermal conductivity was compared. The check didn't have our DFT code's relaxation, spectra and levels, so the errors with those are untested.", "properties": {"density": {"bar": "met", "least_change_taken_as_resolved": "10%"}, "Young's modulus": {"bar": "missed, with an error in a change of 20%, against a bar of 13% and 44% for predicting no change", "least_change_taken_as_resolved": "22%"}, "refractive index": {"bar": "missed, with an error in a change of 11%, against a bar of 3.5% and 22% for predicting no change", "least_change_taken_as_resolved": "13%"}, "mean bond length": {"bar": "missed, with an error in a change of 2.7% among films, against a bar of 2% and 22% for predicting no change", "least_change_taken_as_resolved": "4%"}, "mean coordination number": {"bar": "missed, with an error in a change of 13% (15% among films), against a bar of 10% and 69% for predicting no change", "least_change_taken_as_resolved": "17%"}}, "failed": {"Tauc gap, between like materials": "an error in a change of 29%, against a bar of 9% and 24% for predicting no change"}}, "atoms_in_the_cell": {"Ge": 48, "In": 14, "Te": 41}, "density_g_per_cm3": 5.704, "youngs_modulus_gpa": null, "mean_coordination": 3.301, "mean_bond_length_angstrom": 2.696, "formation_energy_ev_per_atom": -0.003, "refractive_index": 4.771, "bulk_modulus_gpa": null, "shear_modulus_gpa": null, "hse06_gap_between_levels_at_gamma_ev": 0.401, "failures": ["It gave no response to a field. As VASP had left it, its ε∞ was very uneven or far too large, as a level in the gap can make it, and is left out."], "structure_from_the_learned_potential": {"cubic_cell_side_angstrom": 14.455, "positions_angstrom": {"Ge": [[11.903, 6.887, 13.789], [4.135, 12.151, 12.635], [10.444, 8.193, 0.802], [1.4, 7.781, 10.362], [1.448, 4.837, 12.629], [7.28, 2.593, 11.812], [9.863, 0.476, 6.143], [3.924, 0.786, 10.143], [13.803, 9.802, 1.257], [13.918, 1.574, 5.163], [5.297, 4.702, 8.902], [6.324, 2.911, 5.255], [7.817, 0.542, 7.6], [1.653, 7.3, 12.774], [8.145, 13.749, 9.698], [14.204, 7.781, 14.227], [6.665, 12.987, 11.594], [0.899, 3.253, 0.036], [3.738, 7.866, 13.956], [2.019, 10.038, 9.652], [8.602, 4.318, 13.217], [4.231, 2.398, 8.307], [10.57, 5.543, 12.24], [4.842, 9.739, 12.684], [7.201, 5.866, 0.152], [5.306, 14.254, 4.52], [4.933, 3.064, 3.165], [4.717, 5.653, 0.036], [12.025, 13.377, 2.548], [4.531, 0.781, 14.138], [10.806, 7.075, 3.053], [5.6, 0.745, 11.939], [6.478, 7.516, 3.579], [8.066, 8.179, 0.122], [9.104, 1.051, 12.49], [9.457, 10.746, 7.024], [2.108, 1.213, 13.788], [1.322, 4.187, 2.319], [0.726, 13.717, 14.395], [0.474, 10.946, 3.25], [14.374, 13.682, 6.054], [5.557, 1.032, 6.698], [8.126, 7.871, 5.395], [3.677, 5.012, 2.285], [14.373, 4.62, 10.598], [1.525, 3.104, 4.818], [0.012, 6.234, 1.707], [3.986, 7.0, 3.803]], "In": [[9.267, 11.809, 2.663], [12.2, 7.74, 6.869], [11.485, 4.419, 4.591], [12.214, 10.617, 8.162], [6.84, 7.096, 9.711], [0.625, 12.176, 10.692], [0.215, 4.0, 8.07], [2.345, 12.595, 6.61], [3.031, 11.615, 2.266], [10.873, 12.334, 11.607], [12.834, 2.43, 14.221], [2.432, 7.224, 6.138], [10.441, 4.394, 8.849], [7.559, 14.418, 2.684]], "Te": [[13.394, 8.039, 3.383], [4.454, 11.783, 4.862], [4.557, 9.358, 10.098], [10.091, 9.354, 4.449], [2.825, 8.564, 1.9], [4.031, 4.237, 12.338], [12.772, 10.361, 11.176], [1.491, 11.389, 13.532], [12.321, 2.561, 7.096], [1.35, 9.842, 7.099], [0.319, 13.549, 2.517], [7.793, 5.424, 2.632], [1.829, 1.788, 7.464], [10.544, 0.459, 10.32], [8.144, 12.773, 5.738], [8.959, 11.278, 9.665], [12.137, 1.552, 3.182], [7.742, 3.005, 9.247], [4.088, 12.944, 8.925], [6.222, 2.298, 0.995], [12.755, 14.084, 13.524], [8.666, 13.088, 13.44], [14.452, 5.664, 5.786], [7.443, 9.395, 12.377], [1.507, 0.854, 11.233], [9.58, 5.918, 6.446], [13.377, 7.016, 10.097], [3.163, 1.115, 3.425], [7.153, 9.251, 7.32], [5.732, 5.275, 6.255], [11.368, 10.61, 0.512], [12.15, 3.488, 11.465], [13.409, 13.423, 8.493], [9.849, 7.013, 10.26], [5.159, 12.834, 0.615], [6.781, 9.582, 1.922], [9.888, 2.402, 0.181], [8.777, 2.311, 4.404], [2.733, 6.036, 8.793], [12.126, 5.033, 1.207], [12.676, 11.954, 4.88]]}}, "structure_relaxed_by_dft": {"cubic_cell_side_angstrom": 14.432, "positions_angstrom": {"Ge": [[11.887, 6.837, 13.693], [4.412, 12.106, 12.611], [10.527, 8.286, 0.708], [1.335, 7.597, 10.352], [1.455, 4.697, 12.685], [7.837, 2.334, 11.795], [9.83, 0.301, 6.253], [4.081, 0.914, 10.306], [14.025, 10.094, 0.586], [14.034, 1.858, 5.061], [5.571, 4.507, 8.855], [6.199, 2.693, 5.276], [7.64, 0.074, 7.46], [1.631, 7.155, 12.78], [7.932, 13.303, 9.612], [14.14, 7.77, 14.146], [6.681, 13.12, 11.787], [0.86, 3.218, 0.18], [3.674, 7.819, 14.006], [1.77, 9.913, 9.679], [8.632, 4.209, 13.279], [4.397, 2.312, 8.328], [10.542, 5.394, 12.198], [4.847, 9.644, 12.734], [7.24, 5.759, 0.241], [5.156, 14.166, 4.389], [4.731, 2.95, 3.227], [4.756, 5.65, 0.095], [11.686, 13.609, 2.67], [4.633, 0.74, 14.242], [10.843, 7.269, 3.037], [5.787, 0.941, 12.071], [6.527, 7.369, 3.556], [8.119, 8.058, 0.15], [9.892, 0.972, 12.512], [9.91, 10.658, 7.297], [2.196, 1.217, 13.957], [1.297, 4.403, 2.331], [0.619, 13.738, 14.247], [0.308, 10.817, 2.938], [0.122, 13.866, 5.732], [5.433, 0.773, 6.676], [8.02, 8.008, 5.415], [3.695, 5.018, 2.317], [14.304, 4.475, 10.676], [1.611, 3.459, 4.756], [14.307, 6.384, 1.785], [4.031, 7.006, 3.789]], "In": [[9.087, 11.731, 2.284], [11.721, 8.254, 7.025], [11.644, 4.764, 4.758], [11.898, 12.075, 8.361], [6.506, 7.179, 9.501], [1.104, 12.505, 10.462], [0.374, 3.969, 8.142], [2.4, 12.55, 6.577], [2.874, 11.745, 2.303], [10.463, 11.727, 11.555], [12.744, 2.327, 0.182], [2.597, 7.269, 6.201], [10.431, 4.349, 8.761], [7.578, 14.395, 2.828]], "Te": [[13.376, 8.099, 3.576], [4.465, 11.636, 4.786], [4.393, 9.46, 10.125], [9.969, 9.492, 4.344], [2.815, 8.638, 1.968], [4.066, 4.196, 12.406], [12.888, 10.652, 10.688], [1.386, 11.372, 13.354], [12.323, 2.649, 7.046], [1.33, 9.81, 7.059], [14.4, 13.472, 2.329], [7.838, 5.233, 2.701], [2.05, 1.847, 7.353], [10.4, 14.228, 9.866], [8.315, 12.393, 5.828], [8.501, 10.738, 9.566], [12.134, 1.834, 3.195], [7.84, 2.806, 9.209], [3.998, 12.947, 9.147], [6.25, 2.251, 1.183], [12.754, 14.249, 13.142], [8.73, 13.105, 13.459], [0.163, 5.652, 5.858], [7.314, 8.865, 12.26], [1.689, 1.13, 11.332], [9.483, 6.102, 6.507], [13.281, 6.867, 10.146], [2.99, 0.933, 3.291], [6.3, 8.953, 7.048], [5.733, 5.073, 6.234], [11.443, 10.709, 0.234], [12.014, 3.291, 11.42], [13.977, 13.97, 8.398], [9.614, 6.82, 10.258], [5.168, 12.73, 0.716], [6.742, 9.443, 1.9], [9.711, 2.413, 0.486], [8.722, 2.215, 4.582], [2.884, 6.038, 8.848], [12.051, 5.068, 1.22], [12.432, 12.387, 4.969]]}}, "structure_as_vasp_had_left_it": {"cubic_cell_side_angstrom": 14.451, "positions_angstrom": {"Ge": [[11.901, 6.843, 13.718], [4.403, 12.129, 12.641], [10.527, 8.29, 0.713], [1.335, 7.603, 10.36], [1.461, 4.71, 12.709], [7.852, 2.335, 11.809], [9.86, 0.306, 6.252], [4.089, 0.911, 10.323], [14.036, 10.115, 0.611], [14.037, 1.85, 5.064], [5.582, 4.506, 8.866], [6.214, 2.701, 5.285], [7.667, 0.073, 7.468], [1.63, 7.173, 12.797], [7.947, 13.316, 9.624], [14.154, 7.79, 14.169], [6.685, 13.128, 11.801], [0.866, 3.222, 0.177], [3.676, 7.832, 14.029], [1.764, 9.926, 9.692], [8.647, 4.209, 13.298], [4.411, 2.305, 8.338], [10.564, 5.392, 12.219], [4.847, 9.665, 12.76], [7.244, 5.766, 0.23], [5.173, 14.177, 4.393], [4.742, 2.956, 3.233], [4.755, 5.657, 0.096], [11.705, 13.626, 2.649], [4.645, 0.742, 14.262], [10.842, 7.266, 3.047], [5.799, 0.94, 12.087], [6.527, 7.379, 3.561], [8.118, 8.07, 0.142], [9.904, 0.962, 12.531], [9.951, 10.682, 7.284], [2.204, 1.218, 13.974], [1.293, 4.403, 2.335], [0.623, 13.756, 14.261], [0.271, 10.841, 2.988], [0.113, 13.877, 5.734], [5.456, 0.773, 6.683], [8.021, 8.021, 5.425], [3.694, 5.024, 2.322], [14.338, 4.472, 10.695], [1.608, 3.447, 4.763], [14.331, 6.396, 1.788], [4.026, 7.018, 3.791]], "In": [[9.079, 11.729, 2.276], [11.779, 8.271, 7.026], [11.647, 4.734, 4.758], [11.932, 12.099, 8.384], [6.495, 7.195, 9.533], [1.106, 12.529, 10.492], [0.386, 3.971, 8.147], [2.41, 12.587, 6.602], [2.862, 11.773, 2.327], [10.474, 11.727, 11.571], [12.756, 2.34, 0.138], [2.579, 7.289, 6.199], [10.45, 4.381, 8.768], [7.612, 14.42, 2.809]], "Te": [[13.385, 8.103, 3.593], [4.476, 11.646, 4.809], [4.393, 9.473, 10.144], [9.971, 9.506, 4.346], [2.802, 8.656, 1.97], [4.073, 4.212, 12.414], [12.921, 10.663, 10.716], [1.394, 11.379, 13.385], [12.338, 2.643, 7.07], [1.322, 9.835, 7.068], [14.428, 13.505, 2.328], [7.853, 5.249, 2.696], [2.067, 1.842, 7.343], [10.417, 14.25, 9.886], [8.337, 12.416, 5.823], [8.521, 10.745, 9.552], [12.143, 1.834, 3.192], [7.861, 2.815, 9.219], [4.013, 12.955, 9.179], [6.257, 2.268, 1.178], [12.767, 14.248, 13.162], [8.736, 13.117, 13.481], [0.146, 5.653, 5.853], [7.329, 8.922, 12.279], [1.692, 1.135, 11.346], [9.518, 6.131, 6.513], [13.298, 6.864, 10.155], [2.999, 0.937, 3.3], [6.295, 8.964, 7.059], [5.747, 5.086, 6.242], [11.445, 10.717, 0.242], [12.045, 3.282, 11.434], [14.015, 14.004, 8.412], [9.615, 6.836, 10.299], [5.179, 12.753, 0.727], [6.733, 9.454, 1.899], [9.722, 2.413, 0.492], [8.74, 2.232, 4.589], [2.889, 6.048, 8.847], [12.071, 5.07, 1.23], [12.455, 12.375, 4.949]]}}, "notes_on_the_results": {"why_null": "Values of youngs_modulus_gpa, bulk_modulus_gpa and shear_modulus_gpa that aren't known to be sound are left out."}, "run_times": ["melt and quench on a learned NEP in LAMMPS, and an anneal on PET-MAD-S 1.6, 6 runs (97 to 103 atoms): 1,069 to 1,330 s each on 4 vCPUs (AMD EPYC).", "r²SCAN+rVV10 relaxation in our DFT code, 6 runs (97 to 103 atoms): 54 to 148 s each on 8 vCPUs (AMD EPYC).", "r²SCAN optical spectrum and HSE06 levels in our DFT code, 6 runs (97 to 103 atoms): 99 to 143 s each on 16 vCPUs (AMD EPYC, Intel Xeon)."]}